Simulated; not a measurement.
{"formula": "Sc12MgNi6", "space_group": "Im-3", "property": "relaxed structure and formation energy", "method": {"name": "r²SCAN", "program": "dft", "known_error": "On alloys and other crystals with few anions or none in our tests, it missed measured formation enthalpies by 0.05 eV per atom and volumes by 1.5% on average. Its competing phases and elements may have used any of our builds. Put on one zero, their energies agreed within 0.13 meV per atom in nine of ten, but about one magnetic run in fifty ended in another state."}, "notes": ["A learned potential took the relaxation's first steps, and DFT finished it. No distortion of lower symmetry was looked for, except any that an order of spins or orbitals brings, so the crystal may be unstable against one.", "The hull is built from a list of measured and predicted phases of these elements, in the same method. Most of those were relaxed by a learned potential and then loosely by DFT, which in a few left the potential's cell as it was.", "In our tests the cohesive energies of 22 transition metals missed by 0.4 eV per atom on average, and a compound carries its elements' errors in proportion.", "The states at the Fermi level are averaged over about 0.1 eV.", "The formation energy is relative to hcp Sc (ferromagnetic in r²SCAN, unlike the real metal; the moments lower that metal by about 40 meV per Sc atom), hcp Mg and ferromagnetic fcc Ni.", "Our list of phases has no other structure of this formula, so none was compared."], "caution": "Some of these results are doubtful; see the notes after them.", "structure": {"cell": {"a": 9.065}, "sites": [["Sc", "24g", 0, 0.1887, 0.3004], ["Mg", "2a", 0, 0, 0], ["Ni", "12e", 0.1287, 0, 0.5]], "relaxed_in": "r²SCAN", "before_relaxation": {"source": "a calculated one from the Alexandria database", "space_group": "Im-3", "cell": {"a": 9.091}, "sites": [["Sc", "24g", 0, 0.1882, 0.299], ["Mg", "2a", 0, 0, 0], ["Ni", "12e", 0.13, 0, 0.5]]}}, "values": {"formation_energy_eV_per_atom": -0.274, "energy_above_hull_meV_per_atom": 50, "cohesive_energy_eV_per_atom": 4.38, "band_gap_eV": 0.0, "states_at_fermi_level_per_eV_per_atom": 1.23, "unenhanced_sommerfeld_coefficient_mJ_per_K2_per_mol_of_atoms": 2.91, "density_g_per_cm3": 4.08, "volume_Å3_per_atom": 19.6, "magnetic_order": "ferromagnetic", "kind_of_order_is_decided_in_this_method": false, "net_moment_μB_per_formula_unit": 2.45, "dimensions_of_bonding": 3, "is_polar": false, "nearest_neighbours_Å": {"Ni–Ni": 2.33, "Sc–Ni": 2.45, "Sc–Mg": 3.22}, "neighbours": {"Sc": "4 Ni (1 at 2.45, 2 at 2.75 and 1 at 3.22 Å), 1 Mg at 3.22 Å and 9 Sc (4 at 3.35, 4 at 3.37 and 1 at 3.42 Å)", "Mg": "12 Sc at 3.22 Å [icosahedron]", "Ni": "1 Ni at 2.33 Å and 8 Sc (2 at 2.45, 4 at 2.75 and 2 at 3.22 Å)"}, "lowest_mixture_of_other_formulas": [{"formula": "Sc2Ni", "space_group": "Pnma", "share_of_atoms": 0.789, "formation_energy_eV_per_atom": -0.337, "structure_is_by_analogy": true}, {"formula": "Sc9Mg5Ni4", "space_group": "P4/mmm", "share_of_atoms": 0.19, "formation_energy_eV_per_atom": -0.255, "structure_is_by_analogy": true}, {"formula": "ScNi", "space_group": "Pm-3m", "share_of_atoms": 0.021, "formation_energy_eV_per_atom": -0.466, "structure_is_from": "the Materials Project"}], "energy_above_that_mixture_meV_per_atom": 50}, "notes_on_the_results": {"notes": ["The magnetic order is undecided, since the lowest states are too close to rank with confidence. DFT often gives a metal weak moments that the real one lacks, so this one's may not be real."]}, "run_times": {"relaxation_and_ground_state": ["The learned potential PET-OMat, first guess at the structure, which DFT may not use (19 atoms): 7 s on 4 vCPUs (Intel Xeon).", "r²SCAN single point, 4 runs (19 atoms): from 11 s (5×5×5 k-mesh, light settings) to 28 s (108 k-points, spin-polarised, light settings) on 4 vCPUs (Intel Xeon), summing to 86 s.", "r²SCAN single point, 8 runs (spin-polarised): from 11 s to 1.7 min (both of those: 19 atoms, 5×5×5 k-mesh, light settings) on 16 vCPUs (Intel Xeon), summing to 4.6 min.", "r²SCAN relaxation (19 atoms, 5×5×5 k-mesh, spin-polarised, 5 steps): 11 s on 16 vCPUs (AMD EPYC).", "r²SCAN single point with band energies (19 atoms, 256 k-points, bands at 43 k-points, spin-polarised): 37 s on 16 vCPUs (Intel Xeon).", "Together these used 93 vCPU-minutes."]}}